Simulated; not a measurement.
{"formula": "Yb(SeO3)F", "space_group": "P2_1/c", "property": "effective masses", "method": {"name": "r²SCAN without spin–orbit coupling or phonons, as the bare bands' conductivity masses, averaged over each edge's carriers at 300 K", "program": "The DFT code and BoltzTraP2 26.3.1", "known_error": "We have no test on magnets or on bands as narrow as its electrons', whose masses depend strongly on the functional, and whose real carriers often hop as small polarons."}, "notes": ["A carrier's mass is the harmonic mean over directions.", "The distance to the next band is the least at one k-point, among the states within 0.1 eV of the edge.", "A density-of-states mass is that of one band with both spins which would hold as many carriers.", "Spin–orbit coupling on its heavy atoms can change the masses markedly.", "The moments are held in their order, which a real crystal may have lost at 300 K. Another order, even of nearly the same energy, can halve or double a heavy mass.", "Values are capped at 50 mₑ. A heavier mass is only rough, and the interpolation's noise can make it far too light.", "Coordinates of k are in the reciprocal axes of the conventional cell.", "The remaining notes are on the crystal's structure and ground state.", "r²SCAN binds trivalent Yb too weakly, by about 0.6 eV for each Yb atom beyond its usual error, and divalent YbCl₂ by 0.4, in our tests against measurement. It also puts Yb's filled 4f levels too high, which narrows the gap of a compound of divalent Yb or closes it.", "Beside the open 4f shell of trivalent Ce, Eu or Yb, the gap in r²SCAN usually opens at the 4f levels, and was 4 to 8 times too narrow in our tests on five oxides.", "r²SCAN can choose the wrong magnetic order, or give one to a crystal that really has none."], "caution": "Some of these results are doubtful; see the notes after them.", "values": {"electron_mass_mₑ": "over 50", "electron_masses_by_direction_mₑ": {"along a": 28, "normal to the ab plane": "over 50", "along b": "over 50"}, "electron_density_of_states_mass_mₑ": 18, "effective_density_of_conduction_states_at_300_K_per_cm3": 2e+21, "conduction_bottom_at": "zone-boundary point k = (0.5, 0, 0)", "distance_to_the_next_conduction_band_of_its_spin_eV": 0.0, "distance_to_the_conduction_bottom_of_the_other_spin_eV": 4.17, "hole_mass_mₑ": 3.0, "hole_masses_by_direction_mₑ": {"at 25° from the normal to the ab plane": 1.4, "at 25° from a": 7.1, "along b": 8.0}, "hole_density_of_states_mass_mₑ": 2.8, "effective_density_of_valence_states_at_300_K_per_cm3": 1.2e+20, "valence_top_at": "Γ", "distance_to_the_next_valence_band_of_its_spin_eV": 0.0, "distance_to_the_valence_top_of_the_other_spin_eV": 0.12}, "structure": {"cell": {"a": 6.512, "b": 6.893, "c": 7.083, "beta": 98.63}, "sites": [["Yb", "4e", 0.1378, 0.1364, 0.3256], ["Se", "4e", 0.353, 0.6188, 0.2896], ["O", "4e", 0.1776, 0.6941, 0.7792], ["O", "4e", 0.1745, 0.0295, 0.6469], ["O", "4e", 0.4828, 0.1845, 0.3615], ["F", "4e", 0.1632, 0.1205, 0.0243]], "relaxed_in": "r²SCAN", "starting_structure": "a calculated one from the Materials Project"}, "ground_state": {"method": "r²SCAN", "program": "dft", "energy_above_hull_meV_per_atom": 0, "magnetic_order": "ferromagnetic", "kind_of_order_is_decided_in_this_method": false}, "notes_on_the_results": {"notes": ["Electrons, whose edge lies at the zone-boundary point k = (0.5, 0, 0): 27.7 mₑ along a, 110 normal to the ab plane and 120 along b, with a harmonic mean of 57. Their density-of-states mass, that of one band with both spins which would hold as many carriers as all their valleys do, is 18.3 mₑ. At the edge's own wavevector, the next band of its spin lies 0.03 eV higher. Among the states within 0.1 eV of the edge, that vertical distance falls to zero. The other spin's edge lies about 4.17 eV higher.", "The gap of these bands, 0.57 eV, is well under HSE06's, 3.98, so their edges may be other states than the real ones, or have other shapes.", "The remaining notes are on the crystal's structure and ground state.", "The magnetic order is undecided, since the lowest states are too close to rank with confidence.", "The gap depends on the order: in r²SCAN and on the same k-points, another state, with opposed spins and no net moment, has a gap that is 0.09 eV wider."]}, "run_times": {"this_property": ["r²SCAN single point with band energies, 7 runs (24 atoms, 126 k-points, spin-polarised): from 2.5 min (bands at 160 k-points) to 4.8 min (bands at 300 k-points) on 16 vCPUs, summing to 22 min.", "BoltzTraP2, band interpolation and Boltzmann transport (24 atoms, 14 bands, 579 irreducible k-points): 10 s on 4 vCPUs (AMD EPYC).", "Together these used 6.0 vCPU-hours."]}}